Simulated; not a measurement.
{"formula": "KRhNpSe3", "space_group": "P2_1/m", "property": "magnetic ground state among collinear orders", "method": {"name": "r²SCAN+rVV10", "program": "dft", "known_error": "On compounds of Ce, Yb and the actinides in our tests, it told rightly whether a magnet has a net moment or is an antiferromagnet in 29 of 41, and gave moments to 30 of 43 that have no magnetic order."}, "notes": ["The moments are spins alone, and a site's is that within a sphere whose radius is about 0.4 of its atom's shortest bond.", "A label such as Se1 counts that element's sites, in the structure's order.", "The values with spin–orbit coupling rest on a further run, with no atom moved and the spins started along c. All the others leave it out. A small change in an actinide's spin doesn't show that the coupling matters little.", "A partly filled 5f shell has several states in r²SCAN, and a calculation can end in one that is up to 0.1 eV per atom above the lowest, with another gap and another ranking of the magnetic orders.", "The moments on neptunium are the spins alone, without the orbital moment, which opposes the spin and is usually as large or larger. The real moments on neptunium, and their order, may be quite different, or they may vanish.", "The fillings of the 5f orbitals in these states weren't compared, so some of the difference between them may not be a coupling of the spins.", "r²SCAN puts the filled 5f levels of neptunium too high and the empty ones too low, which can close a gap.", "r²SCAN+rVV10 can give a metal moments that are too large, or that the real one lacks, and can choose the wrong order."], "caution": "Some of these results are doubtful; see the notes after them.", "structure": {"cell": {"a": 8.925, "b": 4.112, "c": 9.411, "beta": 106.18}, "sites": [["K", "2e", 0.1929, 0.25, 0.2349], ["Rh", "2e", 0.0808, 0.25, 0.5872], ["Np", "2e", 0.6769, 0.25, 0.1549], ["Se", "2e", 0.1098, 0.25, 0.8621], ["Se", "2e", 0.5509, 0.25, 0.8365], ["Se", "2e", 0.7985, 0.25, 0.4713]], "relaxed_in": "r²SCAN+rVV10", "starting_structure": "a calculated one from the Alexandria database"}, "values": {"magnetic_order": "antiferromagnetic", "kind_of_order_is_decided_in_this_method": true, "net_moment_μB_per_formula_unit": 0.0, "site_moments_μB": {"Rh": [0.44, -0.44], "Np": [3.41, -3.41], "Se1": [0.11, -0.11], "Se2": [0.08, -0.08], "Se3": [0.09, -0.09]}, "with_spin_orbit": {"sizes_of_spin_moments_μB": {"Rh": 0.37, "Np": 3.22}}, "without_it_on_the_same_k_points": {"sizes_of_spin_moments_μB": {"Rh": 0.42, "Np": 3.4}}, "list_of_orders": [{"order": "the ground state's order (spins opposed in all of the Rh–Rh pairs at 2.77 Å, none of the Np–Np pairs at 4.20 Å, none of the Np–Rh pairs at 7.23 Å and all of the Np–Np pairs at 7.41 Å)", "energy_meV_per_magnetic_atom": -36}, {"order": "spins opposed in all of the Rh–Rh pairs at 2.77 Å, none of the Np–Np pairs at 4.20 Å, all of the Np–Rh pairs at 7.23 Å and none of the Np–Np pairs at 7.41 Å", "energy_meV_per_magnetic_atom": -28}, {"order": "spins opposed in all of the Rh–Rh pairs at 2.77 Å, all of the Np–Np pairs at 4.20 Å, none of the Np–Rh pairs at 7.23 Å and all of the Np–Np pairs at 7.41 Å", "energy_meV_per_magnetic_atom": -9.8}, {"order": "parallel spins (0.1 μB on Rh)", "energy_meV_per_magnetic_atom": 0}]}, "ground_state": {"method": "r²SCAN+rVV10", "program": "dft", "energy_above_hull_meV_per_atom": 117}, "notes_on_the_results": {"notes": ["By their coarse meshes of k-points, the list's energies can be several meV off.", "Spins are parallel out to 7.17 Å, and opposed in all of the Np–Np pairs at 7.44 Å and in all at 7.67 Å. The spins form (100) layers 3.0 to 5.5 Å apart, two up and two down.", "This is the lowest state found from nine collinear starts. The list's distances and energies, per Np, are from rougher runs with fewer k-points, on the structure relaxed from parallel spins. With the two compared states relaxed and with the full k-points, this state lies 34 meV per Np below parallel spins. The list leaves out further states, from −7.4 up."]}}